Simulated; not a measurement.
{"formula": "Li2NiTiO4", "space_group": "P2/m", "property": "band gap", "method": {"name": "HSE06, without phonons or spin–orbit coupling", "program": "dft", "known_error": "In our tests on 44 magnetic insulators of 3d metals, HSE06 missed the measured gap, mostly an edge of absorption, by 0.7 eV on average, and was usually too wide."}, "notes": ["Whether the gap is direct is judged in the zone of the magnetic cell, which is twice as large as the crystal's primitive cell and folds its bands.", "Excitations within a partly filled d shell can absorb light far below this gap.", "The remaining notes are on the crystal's structure and ground state.", "r²SCAN+U can choose the wrong magnetic order, or give one to a crystal that really has none."], "values": {"band_gap_eV": 3.14, "gap_type": "indirect, but nearly direct", "least_direct_gap_eV": 3.16, "sizes_of_the_largest_moments_within_atomic_spheres_μB": {"Ni": 1.69}}, "structure": {"cell": {"a": 5.062, "b": 2.952, "c": 5.077, "beta": 108.88}, "sites": [["Li", "1a", 0, 0, 0], ["Li", "1e", 0.5, 0.5, 0], ["Ni", "1f", 0, 0.5, 0.5], ["Ti", "1g", 0.5, 0, 0.5], ["O", "2m", 0.2582, 0, 0.7282], ["O", "2n", 0.2739, 0.5, 0.2698]], "relaxed_in": "r²SCAN+U (U = 2.4 eV on Ni and 1.4 eV on Ti)", "starting_structure": "a calculated one from the Materials Project"}, "ground_state": {"method": "r²SCAN+U", "program": "dft", "energy_above_hull_meV_per_atom": 38, "band_gap_eV": 2.15, "magnetic_order": "antiferromagnetic"}, "run_times": {"this_property": ["HSE06 single point with band energies (16 atoms, 48 k-points, bands at 1 k-point, spin-polarised): 31 s on 16 vCPUs (AMD EPYC)."]}}